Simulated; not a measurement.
{"formula": "BaAuSF", "space_group": "Cmme", "property": "point defect", "of": {"defect": "interstitial F"}, "method": {"name": "HSE06 supercell at one k-point, with the atoms held where r²SCAN left them after a search in PBEsol, and corrected for its size", "program": "VASP 6.6.1, with our DFT code for the band gap and the permittivities, and pydefect 0.10.1 for the correction"}, "notes": ["Charges from +1 to −1 were calculated, in a supercell of 48 atoms whose images lie 9.9 Å apart. There, at one mean-value k-point, away from Γ, VASP relaxed nine defect structures with PBEsol, and then, with r²SCAN, the best at each charge that the defect held. A relaxation stops, often at its first step in the second functional, once it is predicted to gain under 4 meV more in the first or 8 meV in the second, and that gain is counted. One that runs out of steps may have up to 50 meV left. The size correction (after Kumagai and Oba) uses a static permittivity of 10.0 to 11.9 by axis.", "Each charge's spin was chosen at a k-point that splits degenerate levels, and in PBEsol unless another came close there, so a higher one may be the true one. Only its likeliest places were calculated, so a lower one may have been missed. Only the nearest neighbours are listed, so longer bonds may be left out.", "The remaining notes are on the crystal's structure and ground state.", "In our tests on compounds of Rh, Ir, Pd, Pt or Au with oxygen or a halogen, the gap in r²SCAN was typically 30 to 50% narrower than HSE06's, which may itself be too wide.", "With spin–orbit coupling a gap in r²SCAN is usually too narrow, so it needn't be nearer the real one than the gap without."], "caution": "Some of these results are doubtful; see the notes after them.", "values": {"host_band_gap_eV": 2.36, "stable_charges": null, "transition_levels": [{"charges": "0/-1", "above_valence_band_eV": null, "below_conduction_band_eV": null}]}, "structure": {"cell": {"a": 6.247, "b": 6.217, "c": 9.185}, "sites": [["Ba", "4g", 0, 0.25, 0.3389], ["Au", "4e", 0.25, 0.25, 0], ["S", "4g", 0, 0.25, 0.8078], ["F", "4b", 0.25, 0, 0.5]], "relaxed_in": "r²SCAN", "starting_structure": "a guess, made by putting other elements into another crystal's structure, and relaxing or resizing it with learned potentials"}, "ground_state": {"method": "r²SCAN", "program": "our DFT code", "energy_above_hull_meV_per_atom": 0, "magnetic_order": "none"}, "notes_on_the_results": {"notes": ["VASP then ran HSE06 on two of the defect's structures and on the perfect cell, with the atoms held. Those are the states that were stable in r²SCAN or might become so, and the hybrid hasn't tested any other charge. The valence-band top is the perfect cell's highest level, moved by r²SCAN's step from its k-point to the true top, and the gap of 2.4 eV is HSE06's by our DFT code. These values leave out spin–orbit coupling, which narrows the ground state's gap by 0.19 eV.", "The study in r²SCAN has these doubts. At a charge of −1 the search missed a lower structure, that of the next charge, so its energy and levels aren't settled. That charge may be the lowest in mid-gap, so the energy there isn't settled. The hybrid ran only on its structures, so a level beside a charge of −1 isn't settled here either.", "As the Fermi level rises through the gap, the defect's charge seems to go from 0 to −1. (0/−1) isn't settled, and came out 0.73 eV above the valence-band top and 1.63 eV below the conduction-band bottom. No positive state was found to be stable in the gap.", "Counting from the valence-band top, the study from r²SCAN's energies, in the same gap, has (0/−1) at 0.48 eV. Not all of that study's levels are settled.", "At a charge of −1, it has 2 Ba at 2.38 Å, 1 F at 2.58 Å, 2 S at 2.75 Å and 2 Au at 2.89 Å. At a charge of 0, with one unpaired electron and 50% of the atoms' spin on one S, it has 3 F at 2.49 to 2.83 Å, 1 S at 2.58 Å and 3 Ba at 2.61 to 2.72 Å, and one S atom has moved 1.0 Å away from it.", "Not every starting structure settled in the search for a distortion that traps a hole at a charge of −1, so a lower state at a charge of 0 may have been missed."], "on_the_method": {"known_error": "This sort of defect wasn't checked systematically, but donors' levels deeper than 0.1 eV were 0.3 eV from measured ones on average, and anion vacancies' 0.5 eV."}}, "run_times": {"this_property": ["Our DFT code, HSE06 single point with band energies (8 atoms, 75 k-points, bands at 2 k-points): 29 s on 16 vCPUs (AMD EPYC).", "Our DFT code, r²SCAN single point with band energies (8 atoms, 128 k-points, bands at 4 k-points): 15 s on 4 vCPUs (Intel Xeon).", "Our DFT code, r²SCAN DFPT Γ-point phonons, permittivity and Born charges with their ground state (8 atoms, 72 k-points, further k-points of its own for the field's response): 55 s on 16 vCPUs (AMD EPYC).", "pydefect, finite-size charge corrections, 18 runs: 2 to 3 s each on 4 vCPUs, summing to 38 s.", "Its runs, timed or not, include those on the perfect crystal, and the semilocal search for the defect's structures."]}}